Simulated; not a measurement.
{"formula": "Pd8Bi2Sb", "space_group": "Immm", "property": "orbital make-up of the electronic states", "method": {"name": "r²SCAN, with Löwdin's projections of the states", "program": "our DFT code", "known_error": "In our tests on 61 crystals, our DFT code and VASP agreed within 0.05 eV on a centre and 1 point on a share nine times in ten, but another choice of orbitals often changes a share by 10 to 60% of itself, and typically moves a centre by 0.1 eV, or by 0.3 for an early metal's d and 0.7 for a metal's p."}, "notes": ["Our DFT code projects the states on free atoms' orbitals, made orthogonal by Löwdin's method, and our own script averages over energy, so counts and shares are approximate.", "A shell's centre is the mean energy of the middle 80% of its filled states, over all its element's atoms, and its marks are the means around their 10% and 90% points. Its count includes its share of the bonds, so a formally empty shell has one too.", "Energies are from the Fermi level, and states are counted down to −12 eV, or −17 for Bi 6s, Bi 6p, Sb 5s and Sb 5p. A shell may have gaps between its marks, so its centre is a mean and needn't be a level. Weight in a distant band can pull a mark far out, and the centre too.", "Densities of states are of both spins, and are converged to about 5%, except beside narrow peaks and in dips. Those at the Fermi level are averaged over about 0.1 eV, so beside a steep edge they take in its tail.", "The rest of the states lies in shells that aren't named, such as most elements' outer s, or in no orbital, as between the atoms. Most metals' empty p shells aren't projected on, so their neighbours' counts and shares take in part of that weight.", "These states are calculated without spin–orbit coupling, which would split Bi 6p and Sb 5p."], "structure": {"cell": {"a": 4.031, "b": 8.109, "c": 12.008}, "sites": [["Pd", "4g", 0, 0.2388, 0], ["Pd", "4i", 0, 0, 0.1723], ["Pd", "8l", 0, 0.2527, 0.3368], ["Bi", "4j", 0.5, 0, 0.3454], ["Sb", "2b", 0, 0.5, 0.5]], "relaxed_in": "r²SCAN", "starting_structure": "a calculated one from the Alexandria database"}, "values": {"filled_shells": {"Pd 4d": {"electrons_per_atom": 9.4, "centre_eV": -2.89, "lower_mark_eV": -4.8, "upper_mark_eV": -1.2}, "Bi 6s": {"electrons_per_atom": 1.7, "centre_eV": -11.32, "lower_mark_eV": -12.3, "upper_mark_eV": -3.8}, "Bi 6p": {"electrons_per_atom": 3.1, "centre_eV": -3.95, "lower_mark_eV": -5.8, "upper_mark_eV": -0.8}, "Sb 5s": {"electrons_per_atom": 1.6, "centre_eV": -10.3, "lower_mark_eV": -11.3, "upper_mark_eV": -2.6}, "Sb 5p": {"electrons_per_atom": 3.2, "centre_eV": -4.73, "lower_mark_eV": -6.3, "upper_mark_eV": -0.9}}, "states_at_the_fermi_level_per_eV_per_atom": 0.42, "mean_states_per_eV_per_atom_in_ranges_from_the_fermi_level": {"−1.5 to 0 eV": 0.78, "−0.3 to 0 eV": 0.44, "0 to 0.3 eV": 0.48, "0 to 1.5 eV": 0.41}, "shares_at_the_fermi_level_percent": {"Pd 4d": 51, "Bi 6p": 18, "Sb 5p": 10, "Bi 6s": 4, "Sb 5s": 2, "the rest": 14}, "states_at_the_fermi_level_per_eV_per_atom_of_its_element": {"Pd 4d": 0.29, "Bi 6s": 0.088, "Bi 6p": 0.42, "Sb 5s": 0.1, "Sb 5p": 0.47}}, "ground_state": {"method": "r²SCAN", "program": "our DFT code", "energy_above_hull_meV_per_atom": 37, "magnetic_order": "none"}, "notes_on_the_results": {"notes": ["Within 1.5 eV of the Fermi level the density of states, per eV and atom and averaged over about 0.1 eV, is highest (1.40) at the lower end of that range. Within 1.5 eV of the Fermi level it is lowest (0.25) at +1.35 eV.", "The remaining notes are on the crystal's structure and ground state.", "Another structure of this formula, one from Alexandria in space group C2/m, lies 9 meV per atom below the crystal."]}, "run_times": {"this_property": ["Our DFT code, r²SCAN single point with density of states (11 atoms, 10×10×10 k-mesh, 18×18×18 k-mesh for the density of states): 2.6 min on 16 vCPUs (Intel Xeon)."]}}